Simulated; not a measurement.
{"formula": "C12H6O2S2", "space_group": "P2_1/c", "property": "Bader charges", "method": {"name": "r²SCAN+rVV10, with Bader's analysis of the density", "program": "our DFT code", "known_error": "In our tests on over 100 crystals, our DFT code's and VASP's mean charges of an element differed by 0.01 e in the median, and by about 0.3 e at most, in perchlorates, where our DFT code's match a calculation with all the electrons."}, "notes": ["Sites are numbered by element in the order of the structure's list, and are given only where an element's atoms differ by 0.05 e or more.", "A Bader charge is not an oxidation state: in a salt it's usually smaller, and in an alloy it also counts how the atoms share the space.", "Our own script averages the atoms' charges, and gives any maximum of the density on a bond between two like atoms of a non-metal or metalloid to those atoms."], "caution": "The crystal's structure or ground state is in some doubt; see the notes after the results.", "values": {"mean_charges_e": {"C": 0.09, "H": 0.11, "O": -1.16, "S": 0.28}, "charges_of_unlike_sites_e": {"C1": -0.16, "C2": 0.02, "C3": -0.23, "C4": 0.5, "C5": 0.02, "C6": 0.39}, "mean_basin_volumes_Å3": {"C": 10.7, "H": 6.3, "O": 14.9, "S": 22.1}}, "structure": {"cell": {"a": 12.887, "b": 3.797, "c": 10.56, "beta": 111.18}, "sites": [["C", "4e", 0.058, 0.0184, 0.0116], ["C", "4e", 0.1486, 0.5888, 0.6231], ["C", "4e", 0.2362, 0.1551, 0.9812], ["C", "4e", 0.2473, 0.5071, 0.6026], ["C", "4e", 0.3454, 0.2149, 0.9824], ["C", "4e", 0.4147, 0.0842, 0.1037], ["H", "4e", 0.1418, 0.7263, 0.7096], ["H", "4e", 0.3707, 0.1601, 0.4064], ["H", "4e", 0.5039, 0.0725, 0.1512], ["O", "4e", 0.3566, 0.5526, 0.6794], ["S", "4e", 0.0981, 0.2132, 0.8856]], "relaxed_in": "r²SCAN+rVV10", "starting_structure": "a measured one from the Crystallography Open Database"}, "ground_state": {"method": "r²SCAN+rVV10", "program": "our DFT code", "energy_above_hull_meV_per_atom": 330, "magnetic_order": "none"}, "notes_on_the_results": {"notes": ["The remaining notes are on the crystal's structure and ground state.", "In our tests on crystals of molecules, so narrow a gap in r²SCAN+rVV10 was typically 25 to 40% narrower than HSE06's, which may itself be too narrow."]}, "run_times": {"this_property": ["Our DFT code, r²SCAN+rVV10 single point with Bader charges (44 atoms, 80 k-points): 24 s on 16 vCPUs (AMD EPYC)."]}}